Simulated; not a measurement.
{"formula": "LiCoPO4", "space_group": "Pnma", "property": "relaxed structure and formation energy", "method": {"name": "r²SCAN+U (U = 2.3 eV on Co)", "program": "dft", "known_error": "On oxides and halides with a U in our tests, it missed measured formation enthalpies by 0.03 eV per atom and volumes by 1% on average. Its competing phases and elements may have used any of our builds. Put on one zero, their energies agreed within 0.13 meV per atom in nine of ten, but about one magnetic run in fifty ended in another state."}, "notes": ["A learned potential took the relaxation's first steps, and DFT finished it. No distortion of lower symmetry was looked for, except any that an order of spins or orbitals brings, so the crystal may be unstable against one.", "The hull is built from a list of measured and predicted phases of these elements, in the same method. Most of those were relaxed by a learned potential and then loosely by DFT, which in a few left the potential's cell as it was.", "The energies of the metals with a U, and of O₂, F₂ and Cl₂, each have a shift that is fitted to measured formation enthalpies.", "A label such as O1 counts that element's sites, in the structure's order.", "The formation energy is relative to bcc Li, Co's fitted energy, black P (measured enthalpies usually start from red P or else from white P, which lies higher) and O₂'s fitted energy.", "In our tests on oxides, the gap in r²SCAN with a U missed measured ones by 0.5 eV on average, and was about as often too wide as too narrow.", "r²SCAN+U can choose the wrong magnetic order, or give one to a crystal that really has none."], "caution": "Some of these results are doubtful; see the notes after them.", "structure": {"cell": {"a": 10.178, "b": 5.926, "c": 4.704}, "sites": [["Li", "4a", 0, 0, 0], ["Co", "4c", 0.2189, 0.25, 0.4796], ["P", "4c", 0.4049, 0.25, 0.916], ["O", "4c", 0.0454, 0.25, 0.7073], ["O", "4c", 0.402, 0.25, 0.2393], ["O", "8d", 0.1662, 0.5441, 0.2781]], "relaxed_in": "r²SCAN+U (U = 2.3 eV on Co)", "before_relaxation": {"source": "a measured one from the Crystallography Open Database", "space_group": "Pnma", "cell": {"a": 10.216, "b": 5.916, "c": 4.702}, "sites": [["Li", "4a", 0, 0, 0], ["Co", "4c", 0.2214, 0.25, 0.4786], ["P", "4c", 0.4044, 0.25, 0.9186], ["O", "4c", 0.0464, 0.25, 0.7112], ["O", "4c", 0.405, 0.25, 0.2437], ["O", "8d", 0.1664, 0.5424, 0.2802]]}}, "values": {"formation_energy_eV_per_atom": -2.282, "energy_above_hull_meV_per_atom": 0, "band_gap_eV": 3.39, "gap_is_direct": true, "least_direct_gap_eV": 3.39, "density_g_per_cm3": 3.77, "volume_Å3_per_atom": 10.13, "magnetic_order": "antiferromagnetic", "kind_of_order_is_decided_in_this_method": true, "net_moment_μB_per_formula_unit": 0.0, "dimensions_of_bonding": 3, "is_polar": false, "nearest_neighbours_Å": {"P–O": 1.52, "Co–O": 2.06, "Li–O": 2.07}, "neighbours": {"Li": "6 O (2 at 2.07, 2 at 2.15 and 2 at 2.17 Å) [LiO₆ octahedron, angles 72 to 108°]", "Co": "6 O at 2.06 to 2.20 Å [CoO₆ octahedron, angles 67 to 116°]", "P": "4 O (1 at 1.52, 1 at 1.54 and 2 at 1.56 Å)", "O1": "1 P at 1.54 Å, 1 Co at 2.07 Å and 2 Li at 2.07 Å", "O2": "1 P at 1.52 Å, 2 Li at 2.17 Å and 1 Co at 2.18 Å", "O3": "1 P at 1.56 Å, 2 Co at 2.06 and 2.20 Å and 1 Li at 2.15 Å"}, "shortest_distances_of_other_pairs_Å": {"Li–Li": 2.96, "Li–Co": 3.22, "Co–Co": 3.84}, "lowest_mixture_of_other_formulas": [{"formula": "Co3(PO4)2", "space_group": "P2_1/c", "share_of_atoms": 0.619, "formation_energy_eV_per_atom": -2.041, "structure_is_from": "the Materials Project"}, {"formula": "Li3PO4", "space_group": "Pmn2_1", "share_of_atoms": 0.381, "formation_energy_eV_per_atom": -2.662, "structure_is_from": "the Materials Project"}], "energy_above_that_mixture_meV_per_atom": -4}, "measured": ["Measured at 298 K: a = 10.216 Å, b = 5.916 Å and c = 4.702 Å (Ludwig et al., Journal of Solid State Chemistry, 2017; COD 1560576). The relaxed volume is 0.2% smaller. In the measured cell, the relaxed fractional coordinates put every atom within 0.04 Å of its measured place.", "The measured optical gap is 4.6 eV, the main edge, above weaker absorption in the visible, at an unstated temperature, by diffuse reflectance, on a powder, taken here to be of the form with space group Pnma (quoted by Zhang et al., Journal of Physics: Energy, 2021).", "The measured magnetic order is antiferromagnetic, with the spins slightly canted, at 5 K, by neutron diffraction, on a single crystal (Fogh et al., arXiv:1903.08909, 2019).", "The measured ordered moment of its Co atoms is 3.54 μB, at a low temperature, by neutron diffraction, on a single crystal (Fogh et al., arXiv:1903.08909, 2019).", "The measured Néel temperature is 21.6 K, by magnetometry and neutron diffraction, on a single crystal (Fogh et al., arXiv:1706.05203, 2017).", "The measured direction of the moments is along the 5.9 Å axis, tilted slightly towards the 4.7 Å axis, at a low temperature, by neutron diffraction, on a single crystal (Fogh et al., arXiv:1903.08909, 2019).", "The measured voltage against the metal of its Li atoms is 4.8 V (quoted by Molenda et al., Materials, 2013).", "A real order can be non-collinear, or repeat over a longer distance than any of the few arrangements that are calculated.", "An ordered moment that is measured by neutrons includes the orbital part, and in an antiferromagnet is lowered by zero-point fluctuations of the spins, while a calculated one is the spin within a sphere.", "Measured: saturation moment per atom 0.5143 μB (olivine, orthorhombic, along b, pulsed-field magnetization).", "Measured: volume 10.15 Å³/atom (243 K, diffraction).", "Measured: volume 10.16 Å³/atom (298 K, diffraction).", "Measured: volume 10.17 Å³/atom (298 K, diffraction)."], "notes_on_the_results": {"notes": ["Through its 6 O, Li shares edges with 2 Li, 2 Co and 2 P, and corners with 4 Co and 2 P. Through its 6 O, Co shares edges with 2 Li and 1 P, and corners with 4 Li, 4 Co (Co–O–Co 129°) and 4 P. Through its 4 O, P shares edges with 2 Li and 1 Co, and corners with 2 Li and 4 Co.", "Another structure of this formula, one from the Materials Project in space group Cmcm, lies 1 meV per atom above the crystal, which counts as a tie, and its volume is about 3% smaller.", "The relaxed crystal is itself among the listed phases, one from the Materials Project, and the Materials Project or the COD lists a sample in its space group.", "Occupations of the d shells' natural orbitals, out of 1 for each spin, with U = 2.3 eV on Co: Co, majority 1.00 × 5 and minority 1.00, 0.99, 0.10, 0.09, 0.04.", "The electrons with a U may settle in several states, and this is the lowest that a search found in this cell.", "The band gap is direct, at Γ."]}, "run_times": {"relaxation_and_ground_state": ["The learned potential PET-OMat, first guess at the structure, which DFT may not use (28 atoms): 8 s on 4 vCPUs (AMD EPYC).", "r²SCAN+U single point, 11 runs (28 atoms): from 13 s (36 k-points, light settings) to 1.9 min (144 k-points, spin-polarised) on 4 vCPUs, summing to 6.2 min.", "r²SCAN+U single point, 11 runs (spin-polarised): from 14 s (28 atoms, 36 k-points, light settings) to 28 s (56 atoms, 16 k-points, light settings) on 16 vCPUs, summing to 3.4 min.", "r²SCAN+U search for the lowest filling of the orbitals, 2 runs (28 atoms, 12 k-points, spin-polarised, light settings): 34 s to 3.3 min each on 4 vCPUs.", "r²SCAN+U relaxation (28 atoms, 36 k-points, spin-polarised, 6 steps): 71 s on 4 vCPUs (Intel Xeon Platinum 8375C).", "r²SCAN+U single point with band energies, 2 runs (28 atoms, 144 k-points, spin-polarised): 89 s (bands at 4 k-points) and 2.1 min (bands at 72 k-points) on 4 vCPUs.", "Together these used 1.9 vCPU-hours."]}}